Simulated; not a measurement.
{"formula": "Rb3PmF6", "space_group": "P2_1/c", "property": "refractive index and optical absorption", "method": {"name": "r²SCAN by independent particles, moved to HSE06's gap, without excitons, local fields, phonons or spin–orbit coupling", "program": "our DFT code", "known_error": "We have no test with 4f electrons held in the core, and in our tests on 54 other crystals with direct gaps over 1.2 eV, it missed the refractive index measured below the gap by 3% on average."}, "notes": ["The 4f electrons of Pm are held in the core, so every transition from or to them is missing, and the real crystal can absorb light below these onsets.", "The onsets rest on HSE06's gap, which is too narrow in such halides, and leave out excitons, which lower a real edge and so take back part of that error. In our tests on five, that gap lay from 1.5 eV under the measured edge of absorption to 0.3 above it.", "The remaining notes are on the crystal's structure and ground state.", "Pm is calculated as trivalent, with its 4f electrons held in the core, so their moment and levels are left out. Its PAW file is pslibrary's, regenerated with an added f projector that was set by agreement with VASP.", "The gap in r²SCAN is usually too narrow, but the 4f levels that are left out, above all Pr's and Tb's, can really lie inside a wide gap, and make the real one narrower still."], "structure": {"cell": {"a": 6.641, "b": 6.922, "c": 11.39, "beta": 124.29}, "sites": [["Rb", "2a", 0, 0, 0], ["Rb", "4e", 0.2238, 0.0536, 0.7438], ["Pm", "2d", 0.5, 0, 0.5], ["F", "4e", 0.1756, 0.178, 0.4501], ["F", "4e", 0.2526, 0.7369, 0.424], ["F", "4e", 0.3967, 0.0627, 0.2774]], "relaxed_in": "r²SCAN", "starting_structure": "a calculated one from the Alexandria database"}, "values": {"refractive_index_at_long_wavelengths": 1.42, "electronic_permittivity": 2.02, "refractive_index_at_589_nm": 1.43, "birefringence_at_long_wavelengths": 0.005, "birefringence_at_589_nm": 0.005, "abbe_number": 91, "onset_of_direct_absorption_at_1_per_μm_eV": 8.35, "onset_above_band_gap_eV": 0.05, "onset_of_direct_absorption_at_10_per_μm_eV": 9.42, "direct_absorption_at_589_nm_per_μm": 0, "efficiency_of_an_ideal_solar_cell_0.5_μm_thick_by_direct_absorption_percent": 0.0}, "ground_state": {"method": "r²SCAN", "program": "our DFT code", "energy_above_hull_meV_per_atom": 36, "magnetic_order_without_4f_moments": "none"}, "notes_on_the_results": {"notes": ["Every transition is moved up by 1.29 eV, which makes the least direct gap 8.30 eV, as in HSE06. That is also its band gap.", "The transition across r²SCAN's least direct gap, at Γ, is allowed: its Kane energy 2|p|²/m is 1.18 eV, as a mean over polarisations. That is summed over the 4 transitions within about 0.03 eV of the lowest.", "The polarisations' onsets lie close together: their spread, from where one reaches 1 per μm to where all do, is 0.02 eV.", "Up to 15 eV, the mean ε₂, smoothed by 0.1 eV, has peaks of 3.5 at 10.5 eV, 1.6 at 12.5 eV and 1.7 at 14.5 eV."]}, "run_times": {"this_property": ["Our DFT code, HSE06 single point with band energies (20 atoms, 12 k-points, bands at 8 k-points): 7.9 min on 16 vCPUs (Intel Xeon).", "Our DFT code, r²SCAN single point with independent-particle optics (20 atoms, 36 k-points, 18-point k-mesh for the optics, 185 bands, k·p interpolation between the k-points): 91 s on 4 vCPUs (Intel Xeon).", "Our DFT code, r²SCAN single point with independent-particle optics (20 atoms, 36 k-points, 1 k-point for the optics, 68 empty bands): 42 s on 4 vCPUs (Intel Xeon).", "Together these used 2.3 vCPU-hours."]}}